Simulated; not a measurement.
{"formula": "CsNi2F6", "space_group": "Fd-3m", "property": "surface energy and work function", "of": {"face": "(1 0 0)", "terminations": ["2 F (out of CsF4), with F at 0.58 Å beneath it as cut", "CsF2 (out of CsF4), with F at 0.58 Å beneath it as cut"]}, "method": {"name": "r²SCAN on a slab", "program": "dft", "known_error": "In our r²SCAN tests on four faces of Fe and Ni, work functions were 0.25 to 1.0 eV too low, and Fe's mean surface energy matched measurement; other magnets' are untested."}, "notes": ["The slab was started in the crystal's magnetic order, and no other was tried at the face.", "The surface stress is rough: in our test on one face of a metal, it went from 0.8 to 1.9 N/m with the mesh and the thickness.", "The moments are sizes, for each element's outermost atoms, however deep those lie. Each is within a sphere whose radius is about 0.4 of its atom's shortest bond, so a change in that bond at the face changes the value by that alone.", "The cut shares one plane's atoms unevenly between the two sides, and a face that ends in a whole plane can have very different values.", "The cut breaks 29.3 Cs–F (3.10 to 3.62 Å) and 7.8 Ni–F (1.92 Å) bonds per nm², for the two new faces together.", "The slab's two sides differ, so its energy and stress are their means, and any pair of numbers is in the order of the terminations.", "The slab's atoms weren't shaken in DFT, so any distortion that orders the orbitals at the face may have been missed. In our tests with a U on six faces whose ions have a choice of orbitals, shaking lowered two surface energies, by 12 and 23%.", "The slab is bare and stoichiometric. A learned potential (PET-OMat) chose its cut and starting positions, from which r²SCAN relaxed it, with its middle held. A reconstruction may have been missed, and no other thickness was tried.", "The remaining notes are on the crystal's structure and ground state.", "Without a U, r²SCAN can turn an insulating oxide or halide with moments into a metal.", "r²SCAN can give a metal moments that are too large, or that the real one lacks, and can choose the wrong order."], "caution": "Some of these results are doubtful; see the notes after them.", "structure": {"origin_choice": 2, "cell": {"a": 10.114}, "sites": [["Cs", "8a", 0.125, 0.125, 0.125], ["Ni", "16d", 0.5, 0.5, 0.5], ["F", "48f", 0.4319, 0.125, 0.125]], "relaxed_in": "r²SCAN", "starting_structure": "a calculated one from the Materials Project", "slab": {"atoms": 54, "thickness_A": 15.2, "surface_cell": {"a": 7.15, "b": 7.15, "gamma": 90.0}}}, "values": {"mean_surface_energy_J_per_m2": 0.75, "work_function_eV": [7.57, 5.73], "mean_tensile_surface_stress_averaged_over_directions_N_per_m": 0.3, "outer_atoms_move_out_from_slab_middle_A": [{"F": -0.11}, {"Cs": -0.17, "F": -0.05}], "moment_within_spheres_of_topmost_atoms_μB": [{"Ni": 1.08}, {"Ni": {"least": 0.96, "greatest": 1.61}}], "their_moment_within_spheres_in_the_crystal_μB": [{"Ni": 1.34}, {"Ni": 1.35}]}, "ground_state": {"method": "r²SCAN", "program": "dft", "energy_above_hull_meV_per_atom": 0, "magnetic_order": "ferromagnetic"}, "notes_on_the_results": {"notes": ["In r²SCAN+U (U = 2.4 eV on Ni) the crystal is a metal. Here it's relaxed and cut without the U, which our slabs keep only for closed shells, or for magnets with a clear gap. The slab's d or f electrons may still have settled in other orbitals than the crystal's, which isn't checked directly.", "Another cut of this face gives 0.71 J/m², as the mean of its two sides.", "The remaining notes are on the crystal's structure and ground state.", "The crystal's relaxation began in space group Imma with 18 atoms in the primitive cell, and ended within 0.03 Å of the higher symmetry of space group Fd-3m."]}, "run_times": {"this_property": ["The learned potential PET-OMat, first guess at the structure, which DFT may not use (18 atoms): 11 s on 4 vCPUs (AMD EPYC).", "The learned potential PET-OMat, screening and relaxations of candidate slabs, 3 runs (at most 96 atoms): from 84 s (1 face) to 3.6 min (7 faces) on 16 vCPUs (AMD EPYC), summing to 6.6 min.", "r²SCAN relaxation in a fixed cell, 5 runs (spin-polarised, cell with vacuum): from 1.9 min (36 atoms, 36 k-points, 6 steps) to 4.2 min (54 atoms, 24 k-points, 7 steps) on 16 vCPUs (AMD EPYC), summing to 16 min.", "r²SCAN single point, 8 runs (spin-polarised): from 98 s (18 atoms, 768 k-points) to 5.0 min (54 atoms, 48 k-points, cell with vacuum) on 16 vCPUs (AMD EPYC), summing to 23 min.", "Together these used 12 vCPU-hours.", "These runs were for 5 cuts of its faces together."]}}